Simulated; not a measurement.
{"material": "Pt on AlGaN₂(000-1)", "family": "contacts to nitride semiconductors", "design": {"semiconductor": "AlGaN2", "face": "(000-1)", "contact": "Pt"}, "name": "Pt on AlGaN₂(000-1)", "semiconductor": "AlGaN2", "semiconductor_face": "(000-1)", "contact": "Pt", "contact_structure": "fcc", "contact_space_group": "Fm-3m", "spin": "none, so any magnetic order is left out", "terminating_element": null, "segregated_element": null, "method": "Periodic cells of alternating semiconductor and contact, each with two interfaces and its own orientation of the contact, which takes the strain. The learned potential PET-MAD chose each cell's endings and arrangement. Our DFT code then relaxed all but the semiconductor's middle in r²SCAN (PAW, 480 eV). A barrier joins r²SCAN's Fermi level to the bulk's HSE06 band edges through the electrostatic potential in that middle, with spin–orbit coupling in the valence edge. It is the named face's, and the interface energy is the mean of that face's and the opposite one's. The interface energy is against the bulk semiconductor and the strained contact, whose strain energy is the learned potential's, at the chemical potentials given, which are in the middle of any range that is left free, and against the pure element for any added atoms. That with no reservoir has each cell at the potentials that favour it least, of those that the two crystals allow with the difference between the two mixed elements held as given. A relaxation has settled once its forces are under 0.12 eV/Å and the next step promises under 0.03 eV, or once they are under 0.35 eV/Å and two steps have gained under 0.03 eV.", "check_against_measurements": {"summary": "This method failed its comparison with measurements on such contacts. Against published electron barriers of 13 contacts on GaN and AlN, it was 1.16 eV off (root mean square), though studies of n-type and p-type layers differ by more than that among themselves. Within one study, the difference between two contacts was 1.00 eV off, which is worse than the 0.42 eV of predicting none. AlGaN₂, BN, most compounds and interface energies are unchecked. That comparison came before the search was made to favour stoichiometric faces, and a rerun of most of its cases was still worse than predicting none. The calculated gaps of GaN and AlN are 3.15 and 5.61 eV, against a measured 3.43 (Liu et al., MRS Proceedings) and 6.02 (Physical Review B 82, 075208, 2010). So these values are this method's, and aren't known to be a real contact's.", "properties": {}}, "notes": ["across this face the ordered alloy is a stack of pure planes, and each face is tried with only three of its four endings, so which parent compound's layer the contact meets, and a surplus of up to a plane, needn't be a preference", "on this polar face the barrier is rough, as the potential's slope in the semiconductor's middle is followed in a straight line to the face", "every interface is clean and at 0 K; the search lets the outer 3 to 4 Å of each crystal mix, which for a reactive metal can take up most or all of the contact, as that may be only 11 Å thick", "the search is short and can miss the lowest arrangement, and the barriers have no image lowering or band bending", "the k-mesh is shifted to leave out the zone's centre, so states at a band's very edge aren't sampled; a negative barrier means that the Fermi level lies in the band, and its size is rough", "VASP supplied the band edges' small steps from the k-mesh to the true extrema, and the spin–orbit shift", "the two mixed elements' chemical potentials differ as the energies of formation of AlN and GaN do, or as nearly as the contact allows", "in choosing the cells, any more or less N than a stoichiometric face has was priced at whichever end of the semiconductor's range of chemical potentials favours it least", "AlGaN₂ is an ordered crystal, which stands for the alloy with equal parts", "the search could add or remove outer atoms, so the element that meets the contact needn't be the one that usually ends this face"], "caution": "Some of these results are doubtful; see the notes after them.", "electron_barrier_eV": 1.98, "hole_barrier_eV": 2.21, "hse06_band_gap_eV": 4.18, "interface_energy_J_per_m2": 0.42, "interface_energy_with_no_reservoir_J_per_m2": 1.05, "values_are": "means over the cells", "cells_without_a_result": 0, "barrier_standard_error_eV": 0.3, "barrier_standard_error_is": "from these cells' scatter", "chemical_potentials_against_the_elements_eV": {"Al": -2.6, "Ga": -0.65, "N": -0.65, "Pt": 0.0}, "cells": [{"contact_face": "(111)", "contact_strains_percent": [-2.2, -2.2], "area_angstrom2": 25.7, "formula": "Al15Ga16N27Pt23", "electron_barrier_eV": 2.06, "hole_barrier_eV": 2.12, "interface_energy_J_per_m2": -0.08, "rough_electron_barrier_at_the_opposite_face_eV": 2.54, "k_mesh": [6, 6, 1], "largest_force_eV_per_angstrom": 0.115, "relaxation_settled": true, "thickest_mixed_layer_angstrom": 2.4, "contact_atoms": 23, "contact_atoms_over_3.6_angstrom_from_the_semiconductors": 10, "structure_from_the_learned_potential": {"lattice_angstrom": [[4.718, 2.724, 0.0], [-4.718, 2.724, 0.0], [1.863, -0.085, 39.393]], "species": ["Pt", "Pt", "Pt", "Pt", "Ga", "Pt", "Pt", "Pt", "Al", "Al", "Al", "N", "N", "N", "Ga", "Ga", "Ga", "N", "N", "N", "Al", "Al", "Al", "N", "N", "N", "Ga", "Ga", "Ga", "N", "N", "N", "Al", "Al", "Al", "N", "N", "N", "Ga", "Ga", "Ga", "N", "N", "N", "Al", "Al", "Al", "N", "N", "N", "Ga", "Ga", "Ga", "N", "N", "N", "Al", "Al", "Al", "N", "N", "N", "Ga", "Ga", "Pt", "Pt", "Pt", "Pt", "Ga", "Pt", "Pt", "Pt", "Pt", "Pt", "Pt", "Pt", "Pt", "Pt", "Pt", "Pt", "Pt"], "cartesian_positions_angstrom": [[0.778, 2.271, -15.38], [0.794, 4.982, -15.386], [-1.56, 3.642, -15.39], [3.15, 3.633, -15.381], [-3.142, 3.631, -13.221], [1.582, 3.418, -12.89], [4.116, 2.379, -12.893], [-0.971, 2.369, -12.894], [1.576, 2.764, -10.502], [4.684, 2.703, -10.503], [-1.536, 2.701, -10.503], [-3.144, 3.63, -9.995], [0.001, 3.63, -9.866], [-1.571, 0.906, -9.862], [1.573, 0.907, -7.972], [0.001, 3.631, -7.916], [-1.572, 0.907, -7.914], [-1.584, 2.73, -7.278], [1.572, 2.71, -7.278], [0.011, 0.005, -7.278], [-1.576, 2.726, -5.38], [0.006, 0.002, -5.38], [1.574, 2.718, -5.38], [-3.145, 3.631, -4.802], [-1.572, 0.907, -4.812], [0.0, 3.631, -4.812], [-3.145, 3.632, -2.846], [-1.573, 0.908, -2.846], [0.0, 3.632, -2.846], [-1.573, 2.724, -2.178], [0.0, 0.0, -2.178], [1.573, 2.724, -2.178], [-1.573, 2.724, -0.286], [0.0, 0.0, -0.286], [1.573, 2.724, -0.286], [-3.145, 3.632, 0.286], [-1.573, 0.908, 0.286], [0.0, 3.632, 0.286], [-3.145, 3.632, 2.252], [-1.573, 0.908, 2.252], [0.0, 3.632, 2.252], [-1.573, 2.724, 2.919], [0.0, 0.0, 2.919], [1.573, 2.724, 2.919], [-1.572, 2.725, 4.807], [0.003, 0.001, 4.808], [1.574, 2.723, 4.808], [-3.144, 3.632, 5.395], [-1.572, 0.909, 5.387], [0.0, 3.631, 5.387], [0.001, 3.633, 7.34], [-1.572, 0.91, 7.34], [1.574, 0.909, 7.354], [1.574, 2.733, 8.018], [4.712, 2.721, 8.017], [-1.566, 2.722, 8.025], [-1.577, 2.73, 9.911], [1.579, 2.709, 9.903], [-4.699, 2.732, 9.901], [-3.131, 3.625, 10.411], [0.0, 3.64, 10.493], [-1.575, 0.907, 10.493], [-1.392, 0.82, 12.407], [0.161, 3.532, 12.407], [1.153, 1.175, 12.48], [-0.717, 4.818, 14.339], [1.755, 3.653, 14.334], [-0.506, 2.101, 14.492], [-2.888, 3.491, 14.827], [0.268, 3.526, 16.851], [2.629, 2.172, 16.856], [-2.083, 2.148, 16.857], [0.255, 0.79, 16.878], [-3.644, 2.167, 19.229], [-1.283, 0.802, 19.28], [-1.284, 3.526, 19.262], [1.075, 2.165, 19.251], [-0.489, 4.9, 21.63], [1.862, 3.543, 21.587], [-2.852, 3.546, 21.618], [-0.497, 2.179, 21.632]]}, "structure_relaxed_in_r2scan": {"lattice_angstrom": [[4.718, 2.724, 0.0], [-4.718, 2.724, 0.0], [1.663, -0.094, 39.342]], "species": ["Pt", "Pt", "Pt", "Pt", "Ga", "Pt", "Pt", "Pt", "Al", "Al", "Al", "N", "N", "N", "Ga", "Ga", "Ga", "N", "N", "N", "Al", "Al", "Al", "N", "N", "N", "Ga", "Ga", "Ga", "N", "N", "N", "Al", "Al", "Al", "N", "N", "N", "Ga", "Ga", "Ga", "N", "N", "N", "Al", "Al", "Al", "N", "N", "N", "Ga", "Ga", "Ga", "N", "N", "N", "Al", "Al", "Al", "N", "N", "N", "Ga", "Ga", "Pt", "Pt", "Pt", "Pt", "Ga", "Pt", "Pt", "Pt", "Pt", "Pt", "Pt", "Pt", "Pt", "Pt", "Pt", "Pt", "Pt"], "cartesian_positions_angstrom": [[0.766, 2.255, -15.375], [0.789, 4.975, -15.382], [-1.574, 3.636, -15.391], [3.139, 3.623, -15.357], [-3.156, 3.632, -13.227], [1.566, 3.409, -12.914], [4.113, 2.386, -12.914], [-0.998, 2.373, -12.914], [1.57, 2.772, -10.512], [4.67, 2.703, -10.512], [-1.54, 2.701, -10.511], [-3.152, 3.633, -9.996], [-0.005, 3.633, -9.862], [-1.578, 0.91, -9.855], [1.57, 0.908, -7.988], [-0.003, 3.632, -7.923], [-1.576, 0.908, -7.92], [-1.588, 2.732, -7.273], [1.569, 2.71, -7.273], [0.01, 0.007, -7.273], [-1.58, 2.728, -5.384], [0.004, 0.003, -5.384], [1.571, 2.718, -5.384], [-3.147, 3.632, -4.795], [-1.574, 0.908, -4.806], [-0.001, 3.632, -4.805], [-3.145, 3.632, -2.846], [-1.573, 0.908, -2.846], [0.0, 3.632, -2.846], [-1.573, 2.724, -2.178], [0.0, 0.0, -2.178], [1.573, 2.724, -2.178], [-1.573, 2.724, -0.286], [0.0, 0.0, -0.286], [1.573, 2.724, -0.286], [-3.145, 3.632, 0.286], [-1.573, 0.908, 0.286], [0.0, 3.632, 0.286], [-3.145, 3.632, 2.252], [-1.573, 0.908, 2.252], [0.0, 3.632, 2.252], [-1.573, 2.724, 2.919], [0.0, 0.0, 2.919], [1.573, 2.724, 2.919], [-1.572, 2.725, 4.813], [0.003, 0.001, 4.814], [1.574, 2.723, 4.814], [-3.143, 3.632, 5.396], [-1.571, 0.909, 5.386], [0.002, 3.632, 5.385], [0.003, 3.633, 7.346], [-1.569, 0.911, 7.346], [1.578, 0.909, 7.365], [1.577, 2.735, 8.012], [4.714, 2.72, 8.01], [-1.561, 2.721, 8.021], [-1.574, 2.731, 9.921], [1.582, 2.712, 9.91], [-4.698, 2.731, 9.906], [-3.134, 3.63, 10.391], [0.005, 3.641, 10.492], [-1.57, 0.908, 10.492], [-1.363, 0.811, 12.414], [0.194, 3.524, 12.414], [1.18, 1.154, 12.471], [-0.698, 4.804, 14.339], [1.793, 3.681, 14.323], [-0.455, 2.094, 14.496], [-2.846, 3.489, 14.827], [0.321, 3.536, 16.845], [2.677, 2.18, 16.854], [-2.027, 2.154, 16.866], [0.318, 0.795, 16.882], [-3.625, 2.173, 19.219], [-1.268, 0.803, 19.264], [-1.269, 3.531, 19.236], [1.089, 2.173, 19.231], [-0.592, 4.89, 21.606], [1.768, 3.536, 21.579], [-2.952, 3.538, 21.593], [-0.595, 2.17, 21.604]]}}, {"contact_face": "(111)", "contact_strains_percent": [-0.4, -0.4], "area_angstrom2": 60.0, "formula": "Al35Ga35N63Pt53", "electron_barrier_eV": 2.75, "hole_barrier_eV": 1.44, "interface_energy_J_per_m2": 0.55, "rough_electron_barrier_at_the_opposite_face_eV": 2.4, "k_mesh": [4, 4, 1], "largest_force_eV_per_angstrom": 0.096, "relaxation_settled": true, "thickest_mixed_layer_angstrom": 2.4, "contact_atoms": 53, "contact_atoms_over_3.6_angstrom_from_the_semiconductors": 28, "structure_from_the_learned_potential": {"lattice_angstrom": [[6.291, 5.448, 0.0], [-7.864, 2.724, 0.0], [-0.209, 3.57, 39.053]], "species": ["Pt", "Pt", "Pt", "Pt", "Pt", "Pt", "Pt", "Pt", "Pt", "Ga", "Pt", "Pt", "Pt", "Pt", "Pt", "Pt", "Pt", "Pt", "Al", "Al", "Al", "Al", "Al", "Al", "Al", "N", "N", "N", "N", "N", "N", "N", "Ga", "Ga", "Ga", "Ga", "Ga", "Ga", "Ga", "N", "N", "N", "N", "N", "N", "N", "Al", "Al", "Al", "Al", "Al", "Al", "Al", "N", "N", "N", "N", "N", "N", "N", "Ga", "Ga", "Ga", "Ga", "Ga", "Ga", "Ga", "N", "N", "N", "N", "N", "N", "N", "Al", "Al", "Al", "Al", "Al", "Al", "Al", "N", "N", "N", "N", "N", "N", "N", "Ga", "Ga", "Ga", "Ga", "Ga", "Ga", "Ga", "N", "N", "N", "N", "N", "N", "N", "Al", "Al", "Al", "Al", "Al", "Al", "Al", "N", "N", "N", "N", "N", "N", "N", "Ga", "Ga", "Ga", "Ga", "Ga", "Ga", "Ga", "N", "N", "N", "N", "N", "N", "N", "Al", "Al", "Al", "Al", "Al", "Al", "Al", "N", "N", "N", "N", "N", "N", "N", "Pt", "Ga", "Ga", "Ga", "Pt", "Ga", "Pt", "Pt", "Pt", "Pt", "Pt", "Pt", "Ga", "Pt", "Ga", "Pt", "Pt", "Pt", "Pt", "Pt", "Pt", "Pt", "Pt", "Pt", "Pt", "Pt", "Pt", "Pt", "Pt", "Pt", "Pt", "Pt", "Pt", "Pt", "Pt", "Pt", "Pt", "Pt", "Pt", "Pt", "Pt", "Pt"], "cartesian_positions_angstrom": [[-3.67, 1.511, -15.28], [-6.302, 2.41, -15.276], [-4.207, 4.239, -15.275], [0.521, 5.145, -15.242], [-1.586, 3.326, -15.249], [1.041, 2.412, -15.247], [3.149, 4.238, -15.233], [-1.059, 0.592, -15.242], [-2.116, 6.059, -15.232], [-0.009, 3.629, -13.129], [-4.722, 2.718, -12.956], [2.134, 5.45, -12.862], [0.505, 0.861, -12.866], [-2.65, 4.565, -12.862], [-2.037, 1.896, -12.847], [-0.485, 6.254, -12.846], [2.51, 2.727, -12.845], [4.714, 4.534, -12.762], [-3.137, 5.469, -10.534], [6.267, 5.442, -10.533], [3.163, 5.427, -10.534], [-1.619, 2.712, -10.507], [1.605, 2.687, -10.505], [0.017, 5.49, -10.506], [-4.719, 2.722, -10.494], [-0.0, 3.629, -10.014], [-3.156, 3.646, -9.894], [-6.301, 3.612, -9.892], [3.152, 3.624, -9.891], [1.593, 6.354, -9.893], [-1.581, 0.904, -9.892], [-1.57, 6.362, -9.892], [-0.0, 3.63, -7.975], [-3.15, 3.638, -7.93], [-6.295, 3.623, -7.929], [1.582, 6.354, -7.929], [-1.574, 0.903, -7.928], [3.15, 3.632, -7.928], [-1.575, 6.358, -7.928], [-1.567, 2.729, -7.292], [1.564, 2.726, -7.292], [0.002, 5.438, -7.292], [-4.718, 2.723, -7.271], [3.147, 5.446, -7.266], [-0.002, -0.002, -7.266], [-3.145, 5.449, -7.267], [-4.717, 2.723, -5.377], [-3.144, 5.448, -5.375], [-1.568, 2.726, -5.388], [0.001, 5.443, -5.388], [0.0, -0.001, -5.374], [1.57, 2.725, -5.388], [3.146, 5.447, -5.374], [-6.29, 3.634, -4.809], [3.143, 3.629, -4.808], [-3.143, 3.629, -4.809], [-1.57, 6.353, -4.808], [-1.573, 0.91, -4.808], [0.0, 3.631, -4.81], [1.57, 6.354, -4.809], [-6.291, 3.632, -2.846], [3.145, 3.632, -2.846], [-3.145, 3.632, -2.846], [-1.573, 6.356, -2.846], [-1.573, 0.908, -2.846], [0.0, 3.632, -2.846], [1.573, 6.356, -2.846], [-4.718, 2.724, -2.178], [-3.145, 5.448, -2.178], [-1.573, 2.724, -2.178], [0.0, 5.448, -2.178], [0.0, 0.0, -2.178], [1.573, 2.724, -2.178], [3.145, 5.448, -2.178], [-4.718, 2.724, -0.286], [-3.145, 5.448, -0.286], [-1.573, 2.724, -0.286], [0.0, 5.448, -0.286], [0.0, 0.0, -0.286], [1.573, 2.724, -0.286], [3.145, 5.448, -0.286], [-6.291, 3.632, 0.286], [3.145, 3.632, 0.286], [-3.145, 3.632, 0.286], [-1.573, 6.356, 0.286], [-1.573, 0.908, 0.286], [0.0, 3.632, 0.286], [1.573, 6.356, 0.286], [-6.291, 3.632, 2.252], [3.145, 3.632, 2.252], [-3.145, 3.632, 2.252], [-1.573, 6.356, 2.252], [-1.573, 0.908, 2.252], [0.0, 3.632, 2.252], [1.573, 6.356, 2.252], [-4.718, 2.724, 2.919], [-3.145, 5.448, 2.919], [-1.573, 2.724, 2.919], [0.0, 5.448, 2.919], [0.0, 0.0, 2.919], [1.573, 2.724, 2.919], [3.145, 5.448, 2.919], [-4.714, 2.725, 4.82], [-3.144, 5.446, 4.815], [-1.576, 2.728, 4.819], [0.003, 5.447, 4.812], [0.002, 0.001, 4.814], [1.575, 2.725, 4.816], [3.146, 5.448, 4.808], [-6.291, 3.632, 5.384], [3.149, 3.638, 5.389], [-3.147, 3.636, 5.395], [-1.57, 6.354, 5.383], [-1.578, 0.905, 5.382], [0.002, 3.634, 5.385], [1.575, 6.35, 5.391], [-1.582, 0.913, 7.341], [-1.578, 6.352, 7.341], [3.157, 3.643, 7.351], [1.575, 6.353, 7.355], [0.003, 3.634, 7.348], [-6.286, 3.625, 7.35], [-3.15, 3.638, 7.378], [6.275, 5.444, 7.985], [-4.721, 2.707, 8.0], [1.586, 2.731, 7.99], [-1.565, 2.72, 7.989], [-3.146, 5.468, 8.025], [-0.003, 5.455, 8.027], [3.147, 5.452, 8.065], [0.004, 0.006, 9.863], [1.565, 2.714, 9.878], [-0.013, 5.437, 9.918], [-4.663, 2.754, 9.917], [-1.627, 2.774, 9.89], [-3.15, 5.384, 9.939], [3.168, 5.455, 9.962], [-6.283, 3.616, 10.327], [-3.146, 3.628, 10.414], [-0.007, 3.612, 10.388], [-1.594, 6.366, 10.489], [-1.546, 0.935, 10.502], [3.144, 3.624, 10.525], [1.577, 6.352, 10.529], [-6.45, 3.399, 12.371], [-1.55, 6.626, 12.396], [-1.042, 1.352, 12.325], [2.881, 3.462, 12.419], [0.315, 3.818, 12.456], [1.403, 6.389, 12.432], [4.581, 3.869, 14.203], [1.987, 4.894, 14.398], [-2.232, 1.548, 14.41], [-0.749, 5.509, 14.445], [-5.438, 4.843, 14.495], [-4.905, 2.207, 14.488], [-2.928, 4.016, 14.652], [0.25, 0.302, 14.671], [-0.105, 2.964, 14.783], [3.443, 5.106, 16.745], [-1.823, 6.878, 16.827], [-3.906, 5.118, 16.821], [-1.298, 4.175, 16.834], [0.817, 6.001, 16.831], [1.356, 3.304, 16.852], [-3.401, 2.359, 16.847], [-6.002, 3.274, 16.9], [-0.785, 1.453, 16.93], [0.281, 4.472, 19.178], [2.9, 3.578, 19.165], [-2.355, 5.386, 19.163], [-1.831, 2.664, 19.179], [0.794, 1.748, 19.208], [-4.446, 3.566, 19.184], [2.366, 6.286, 19.185], [4.976, 5.365, 19.182], [-0.253, 7.19, 19.198], [-0.241, 2.954, 21.489], [2.382, 2.061, 21.458], [-2.852, 3.872, 21.478], [-2.343, 1.151, 21.488], [0.28, 0.227, 21.51], [-4.96, 2.064, 21.505], [1.866, 4.775, 21.464], [4.477, 3.866, 21.458], [-0.754, 5.68, 21.486]]}, "structure_relaxed_in_r2scan": {"lattice_angstrom": [[6.291, 5.448, 0.0], [-7.864, 2.724, 0.0], [-0.281, 3.571, 39.021]], "species": ["Pt", "Pt", "Pt", "Pt", "Pt", "Pt", "Pt", "Pt", "Pt", "Ga", "Pt", "Pt", "Pt", "Pt", "Pt", "Pt", "Pt", "Pt", "Al", "Al", "Al", "Al", "Al", "Al", "Al", "N", "N", "N", "N", "N", "N", "N", "Ga", "Ga", "Ga", "Ga", "Ga", "Ga", "Ga", "N", "N", "N", "N", "N", "N", "N", "Al", "Al", "Al", "Al", "Al", "Al", "Al", "N", "N", "N", "N", "N", "N", "N", "Ga", "Ga", "Ga", "Ga", "Ga", "Ga", "Ga", "N", "N", "N", "N", "N", "N", "N", "Al", "Al", "Al", "Al", "Al", "Al", "Al", "N", "N", "N", "N", "N", "N", "N", "Ga", "Ga", "Ga", "Ga", "Ga", "Ga", "Ga", "N", "N", "N", "N", "N", "N", "N", "Al", "Al", "Al", "Al", "Al", "Al", "Al", "N", "N", "N", "N", "N", "N", "N", "Ga", "Ga", "Ga", "Ga", "Ga", "Ga", "Ga", "N", "N", "N", "N", "N", "N", "N", "Al", "Al", "Al", "Al", "Al", "Al", "Al", "N", "N", "N", "N", "N", "N", "N", "Pt", "Ga", "Ga", "Ga", "Pt", "Ga", "Pt", "Pt", "Pt", "Pt", "Pt", "Pt", "Ga", "Pt", "Ga", "Pt", "Pt", "Pt", "Pt", "Pt", "Pt", "Pt", "Pt", "Pt", "Pt", "Pt", "Pt", "Pt", "Pt", "Pt", "Pt", "Pt", "Pt", "Pt", "Pt", "Pt", "Pt", "Pt", "Pt", "Pt", "Pt", "Pt"], "cartesian_positions_angstrom": [[-3.668, 1.51, -15.281], [-6.306, 2.4, -15.276], [-4.218, 4.245, -15.268], [0.531, 5.138, -15.257], [-1.594, 3.338, -15.272], [1.028, 2.397, -15.265], [3.148, 4.228, -15.232], [-1.072, 0.592, -15.233], [-2.11, 6.054, -15.238], [-0.001, 3.626, -13.176], [-4.718, 2.723, -12.955], [2.149, 5.468, -12.889], [0.495, 0.793, -12.888], [-2.69, 4.6, -12.89], [-2.008, 1.927, -12.86], [-0.479, 6.229, -12.864], [2.448, 2.715, -12.864], [4.692, 4.543, -12.791], [-3.135, 5.471, -10.536], [6.27, 5.449, -10.525], [3.161, 5.429, -10.536], [-1.619, 2.705, -10.5], [1.615, 2.695, -10.499], [0.006, 5.498, -10.5], [-4.717, 2.727, -10.482], [-0.0, 3.633, -10.011], [-3.153, 3.647, -9.888], [-6.295, 3.619, -9.883], [3.158, 3.631, -9.881], [1.59, 6.358, -9.89], [-1.58, 0.902, -9.88], [-1.574, 6.368, -9.881], [0.0, 3.632, -7.982], [-3.148, 3.641, -7.931], [-6.294, 3.626, -7.928], [1.582, 6.356, -7.932], [-1.575, 0.903, -7.928], [3.152, 3.634, -7.929], [-1.577, 6.361, -7.929], [-1.565, 2.73, -7.29], [1.565, 2.729, -7.29], [0.002, 5.439, -7.291], [-4.717, 2.724, -7.268], [3.146, 5.447, -7.262], [-0.001, 0.0, -7.262], [-3.144, 5.45, -7.262], [-4.717, 2.724, -5.376], [-3.145, 5.448, -5.374], [-1.568, 2.727, -5.387], [0.001, 5.443, -5.388], [0.0, 0.0, -5.374], [1.569, 2.726, -5.387], [3.145, 5.448, -5.374], [-6.29, 3.635, -4.809], [3.143, 3.631, -4.808], [-3.143, 3.63, -4.808], [-1.57, 6.355, -4.808], [-1.573, 0.911, -4.808], [0.0, 3.632, -4.809], [1.57, 6.355, -4.808], [-6.291, 3.632, -2.846], [3.145, 3.632, -2.846], [-3.145, 3.632, -2.846], [-1.573, 6.356, -2.846], [-1.573, 0.908, -2.846], [0.0, 3.632, -2.846], [1.573, 6.356, -2.846], [-4.718, 2.724, -2.178], [-3.145, 5.448, -2.178], [-1.573, 2.724, -2.178], [0.0, 5.448, -2.178], [0.0, 0.0, -2.178], [1.573, 2.724, -2.178], [3.145, 5.448, -2.178], [-4.718, 2.724, -0.286], [-3.145, 5.448, -0.286], [-1.573, 2.724, -0.286], [0.0, 5.448, -0.286], [0.0, 0.0, -0.286], [1.573, 2.724, -0.286], [3.145, 5.448, -0.286], [-6.291, 3.632, 0.286], [3.145, 3.632, 0.286], [-3.145, 3.632, 0.286], [-1.573, 6.356, 0.286], [-1.573, 0.908, 0.286], [0.0, 3.632, 0.286], [1.573, 6.356, 0.286], [-6.291, 3.632, 2.252], [3.145, 3.632, 2.252], [-3.145, 3.632, 2.252], [-1.573, 6.356, 2.252], [-1.573, 0.908, 2.252], [0.0, 3.632, 2.252], [1.573, 6.356, 2.252], [-4.718, 2.724, 2.919], [-3.145, 5.448, 2.919], [-1.573, 2.724, 2.919], [0.0, 5.448, 2.919], [0.0, 0.0, 2.919], [1.573, 2.724, 2.919], [3.145, 5.448, 2.919], [-4.716, 2.724, 4.82], [-3.146, 5.446, 4.815], [-1.576, 2.727, 4.819], [0.001, 5.448, 4.812], [-0.001, -0.0, 4.815], [1.574, 2.724, 4.817], [3.144, 5.447, 4.808], [-6.292, 3.632, 5.384], [3.148, 3.638, 5.39], [-3.148, 3.635, 5.393], [-1.572, 6.352, 5.383], [-1.58, 0.906, 5.383], [0.002, 3.636, 5.384], [1.575, 6.349, 5.392], [-1.586, 0.911, 7.343], [-1.581, 6.35, 7.343], [3.154, 3.644, 7.354], [1.576, 6.35, 7.357], [0.003, 3.633, 7.347], [-6.286, 3.623, 7.349], [-3.152, 3.637, 7.374], [6.274, 5.443, 7.98], [-4.722, 2.704, 8.001], [1.584, 2.728, 7.988], [-1.564, 2.72, 7.986], [-3.15, 5.465, 8.026], [-0.004, 5.454, 8.026], [3.145, 5.45, 8.071], [0.004, 0.007, 9.855], [1.558, 2.706, 9.873], [-0.014, 5.438, 9.917], [-4.67, 2.754, 9.919], [-1.625, 2.775, 9.886], [-3.159, 5.384, 9.944], [3.167, 5.456, 9.976], [-6.288, 3.611, 10.327], [-3.148, 3.627, 10.41], [-0.001, 3.618, 10.394], [-1.6, 6.363, 10.483], [-1.543, 0.939, 10.505], [3.131, 3.619, 10.536], [1.574, 6.353, 10.543], [-6.436, 3.362, 12.412], [-1.548, 6.63, 12.383], [-0.984, 1.398, 12.311], [2.826, 3.438, 12.424], [0.262, 3.782, 12.485], [1.387, 6.421, 12.445], [4.571, 3.893, 14.162], [1.994, 4.918, 14.407], [-2.207, 1.53, 14.396], [-0.752, 5.537, 14.444], [-5.439, 4.861, 14.531], [-4.865, 2.219, 14.509], [-2.925, 4.025, 14.615], [0.264, 0.258, 14.732], [-0.106, 2.947, 14.819], [3.471, 5.114, 16.739], [-1.807, 6.865, 16.862], [-3.871, 5.122, 16.818], [-1.278, 4.174, 16.821], [0.832, 5.992, 16.807], [1.366, 3.322, 16.869], [-3.376, 2.374, 16.84], [-5.981, 3.29, 16.864], [-0.775, 1.469, 16.933], [0.284, 4.472, 19.17], [2.928, 3.581, 19.142], [-2.334, 5.383, 19.147], [-1.826, 2.665, 19.173], [0.81, 1.754, 19.175], [-4.441, 3.573, 19.149], [2.383, 6.284, 19.135], [4.996, 5.371, 19.16], [-0.228, 7.19, 19.157], [-0.266, 2.946, 21.47], [2.356, 2.056, 21.435], [-2.877, 3.87, 21.446], [-2.354, 1.138, 21.455], [0.278, 0.227, 21.459], [-4.966, 2.054, 21.451], [1.844, 4.767, 21.447], [4.458, 3.86, 21.44], [-0.774, 5.676, 21.458]]}}, {"contact_face": "(111)", "contact_strains_percent": [-0.4, -0.4], "area_angstrom2": 60.0, "formula": "Al35Ga35N63Pt53", "electron_barrier_eV": 1.83, "hole_barrier_eV": 2.36, "interface_energy_J_per_m2": 0.52, "rough_electron_barrier_at_the_opposite_face_eV": 2.39, "k_mesh": [4, 4, 1], "largest_force_eV_per_angstrom": 0.076, "relaxation_settled": true, "thickest_mixed_layer_angstrom": 2.3, "contact_atoms": 53, "contact_atoms_over_3.6_angstrom_from_the_semiconductors": 30, "structure_from_the_learned_potential": {"lattice_angstrom": [[6.291, 5.448, 0.0], [-7.864, 2.724, 0.0], [-0.877, 2.73, 38.916]], "species": ["Pt", "Pt", "Pt", "Pt", "Pt", "Pt", "Pt", "Pt", "Pt", "Ga", "Pt", "Pt", "Pt", "Pt", "Pt", "Pt", "Pt", "Pt", "Al", "Al", "Al", "Al", "Al", "Al", "Al", "N", "N", "N", "N", "N", "N", "N", "Ga", "Ga", "Ga", "Ga", "Ga", "Ga", "Ga", "N", "N", "N", "N", "N", "N", "N", "Al", "Al", "Al", "Al", "Al", "Al", "Al", "N", "N", "N", "N", "N", "N", "N", "Ga", "Ga", "Ga", "Ga", "Ga", "Ga", "Ga", "N", "N", "N", "N", "N", "N", "N", "Al", "Al", "Al", "Al", "Al", "Al", "Al", "N", "N", "N", "N", "N", "N", "N", "Ga", "Ga", "Ga", "Ga", "Ga", "Ga", "Ga", "N", "N", "N", "N", "N", "N", "N", "Al", "Al", "Al", "Al", "Al", "Al", "Al", "N", "N", "N", "N", "N", "N", "N", "Ga", "Ga", "Ga", "Ga", "Ga", "Ga", "Ga", "N", "N", "N", "N", "N", "N", "N", "Al", "Al", "Al", "Al", "Al", "Al", "Al", "N", "N", "N", "N", "N", "N", "N", "Ga", "Ga", "Ga", "Ga", "Ga", "Pt", "Pt", "Pt", "Pt", "Pt", "Pt", "Pt", "Pt", "Pt", "Ga", "Pt", "Pt", "Pt", "Pt", "Pt", "Pt", "Pt", "Pt", "Pt", "Pt", "Pt", "Pt", "Pt", "Pt", "Pt", "Pt", "Pt", "Pt", "Pt", "Pt", "Pt", "Pt", "Pt", "Pt", "Pt", "Pt", "Pt"], "cartesian_positions_angstrom": [[-0.516, 3.918, -15.272], [-1.038, 6.642, -15.266], [1.584, 5.734, -15.266], [0.015, 1.202, -15.241], [4.208, 4.817, -15.239], [-2.62, 2.103, -15.247], [-3.146, 4.815, -15.244], [2.121, 3.006, -15.243], [-5.237, 3.024, -15.238], [-1.565, 0.893, -13.121], [0.013, 5.427, -12.938], [-2.615, 6.29, -12.867], [0.573, 2.72, -12.867], [-4.211, 1.817, -12.863], [-2.036, 3.511, -12.852], [2.695, 4.611, -12.848], [-6.919, 2.709, -12.843], [-4.708, 4.517, -12.774], [-4.708, 2.745, -10.538], [1.59, 2.704, -10.535], [-3.168, 5.442, -10.533], [3.1, 5.437, -10.509], [-1.556, 2.765, -10.506], [-1.537, 8.136, -10.503], [-0.0, 5.446, -10.484], [-1.571, 0.904, -10.014], [-3.143, 3.637, -9.894], [1.564, 6.371, -9.893], [3.139, 3.627, -9.893], [0.02, 3.628, -9.891], [-6.282, 3.626, -9.892], [-1.583, 6.338, -9.889], [-1.572, 0.906, -7.975], [1.57, 6.362, -7.929], [-3.148, 3.634, -7.929], [-6.285, 3.632, -7.928], [0.009, 3.63, -7.928], [3.144, 3.627, -7.929], [-1.577, 6.348, -7.926], [-1.572, 2.714, -7.292], [3.152, 5.452, -7.292], [-0.008, 0.002, -7.292], [0.0, 5.446, -7.271], [1.575, 2.722, -7.266], [-4.717, 2.725, -7.266], [-3.148, 5.446, -7.266], [-4.717, 2.724, -5.374], [-3.145, 5.447, -5.374], [-1.572, 2.719, -5.388], [0.001, 5.447, -5.377], [-0.002, 0.002, -5.387], [1.574, 2.723, -5.374], [3.15, 5.449, -5.387], [-6.293, 3.629, -4.807], [3.146, 3.634, -4.807], [-3.142, 3.629, -4.807], [-1.572, 6.358, -4.809], [-1.572, 0.907, -4.81], [-0.002, 3.63, -4.809], [1.575, 6.353, -4.809], [-6.291, 3.632, -2.846], [3.145, 3.632, -2.846], [-3.145, 3.632, -2.846], [-1.573, 6.356, -2.846], [-1.573, 0.908, -2.846], [0.0, 3.632, -2.846], [1.573, 6.356, -2.846], [-4.718, 2.724, -2.178], [-3.145, 5.448, -2.178], [-1.573, 2.724, -2.178], [0.0, 5.448, -2.178], [0.0, 0.0, -2.178], [1.573, 2.724, -2.178], [3.145, 5.448, -2.178], [-4.718, 2.724, -0.286], [-3.145, 5.448, -0.286], [-1.573, 2.724, -0.286], [0.0, 5.448, -0.286], [0.0, 0.0, -0.286], [1.573, 2.724, -0.286], [3.145, 5.448, -0.286], [-6.291, 3.632, 0.286], [3.145, 3.632, 0.286], [-3.145, 3.632, 0.286], [-1.573, 6.356, 0.286], [-1.573, 0.908, 0.286], [0.0, 3.632, 0.286], [1.573, 6.356, 0.286], [-6.291, 3.632, 2.252], [3.145, 3.632, 2.252], [-3.145, 3.632, 2.252], [-1.573, 6.356, 2.252], [-1.573, 0.908, 2.252], [0.0, 3.632, 2.252], [1.573, 6.356, 2.252], [-4.718, 2.724, 2.919], [-3.145, 5.448, 2.919], [-1.573, 2.724, 2.919], [0.0, 5.448, 2.919], [0.0, 0.0, 2.919], [1.573, 2.724, 2.919], [3.145, 5.448, 2.919], [-4.72, 2.725, 4.81], [-3.144, 5.448, 4.806], [-1.573, 2.726, 4.806], [0.001, 5.449, 4.806], [0.004, 0.001, 4.811], [1.576, 2.721, 4.814], [3.145, 5.449, 4.809], [-6.289, 3.628, 5.397], [3.152, 3.633, 5.386], [-3.146, 3.632, 5.394], [-1.572, 6.353, 5.39], [-1.573, 0.911, 5.384], [-0.003, 3.634, 5.384], [1.569, 6.356, 5.394], [0.001, 3.634, 7.335], [-1.575, 0.91, 7.335], [-1.576, 6.355, 7.342], [-3.148, 3.63, 7.349], [1.566, 6.367, 7.349], [3.153, 3.635, 7.341], [-6.287, 3.626, 7.368], [1.574, 2.736, 7.973], [6.274, 5.439, 8.008], [3.138, 5.46, 8.001], [-1.571, 2.726, 8.026], [-4.703, 2.724, 8.045], [-3.136, 5.443, 8.038], [-0.007, 5.444, 8.041], [1.61, 2.673, 9.856], [0.046, 0.045, 9.894], [3.127, 5.435, 9.874], [-1.561, 2.716, 9.899], [-0.004, 5.422, 9.916], [-3.143, 5.472, 9.923], [-4.774, 2.773, 9.952], [-6.311, 3.655, 10.417], [3.152, 3.629, 10.39], [-1.595, 0.903, 10.474], [1.549, 6.37, 10.494], [0.014, 3.588, 10.499], [-1.555, 6.378, 10.529], [-3.117, 3.645, 10.537], [0.414, 3.066, 12.332], [-1.795, 0.708, 12.367], [1.485, 6.178, 12.399], [-1.479, 6.586, 12.423], [-2.94, 3.744, 12.423], [2.842, 4.04, 12.451], [-1.357, 2.499, 14.032], [0.17, 7.013, 14.242], [1.272, 1.606, 14.261], [-2.022, 5.143, 14.298], [5.452, 5.142, 14.355], [2.888, 6.085, 14.42], [0.783, 4.314, 14.428], [-4.101, 3.354, 14.468], [3.347, 3.226, 14.722], [-0.868, 3.926, 16.658], [-0.356, 1.227, 16.674], [-1.385, 6.643, 16.695], [-5.637, 3.008, 16.714], [-2.946, 2.11, 16.725], [3.866, 4.835, 16.719], [1.732, 3.014, 16.749], [1.221, 5.773, 16.75], [-3.473, 4.816, 16.785], [-0.354, 5.43, 19.047], [-2.967, 6.339, 19.047], [-2.431, 3.603, 19.062], [2.273, 4.522, 19.023], [-5.076, 4.523, 19.064], [-4.552, 1.81, 19.06], [0.156, 2.702, 19.058], [-7.17, 2.708, 19.044], [-1.916, 0.903, 19.052], [-1.918, 5.128, 21.353], [3.32, 3.332, 21.333], [-4.016, 3.32, 21.361], [0.713, 4.217, 21.333], [1.228, 1.5, 21.351], [0.174, 6.943, 21.35], [-1.403, 2.409, 21.376], [5.412, 5.134, 21.34], [2.785, 6.03, 21.326]]}, "structure_relaxed_in_r2scan": {"lattice_angstrom": [[6.291, 5.448, 0.0], [-7.864, 2.724, 0.0], [-0.843, 2.71, 38.892]], "species": ["Pt", "Pt", "Pt", "Pt", "Pt", "Pt", "Pt", "Pt", "Pt", "Ga", "Pt", "Pt", "Pt", "Pt", "Pt", "Pt", "Pt", "Pt", "Al", "Al", "Al", "Al", "Al", "Al", "Al", "N", "N", "N", "N", "N", "N", "N", "Ga", "Ga", "Ga", "Ga", "Ga", "Ga", "Ga", "N", "N", "N", "N", "N", "N", "N", "Al", "Al", "Al", "Al", "Al", "Al", "Al", "N", "N", "N", "N", "N", "N", "N", "Ga", "Ga", "Ga", "Ga", "Ga", "Ga", "Ga", "N", "N", "N", "N", "N", "N", "N", "Al", "Al", "Al", "Al", "Al", "Al", "Al", "N", "N", "N", "N", "N", "N", "N", "Ga", "Ga", "Ga", "Ga", "Ga", "Ga", "Ga", "N", "N", "N", "N", "N", "N", "N", "Al", "Al", "Al", "Al", "Al", "Al", "Al", "N", "N", "N", "N", "N", "N", "N", "Ga", "Ga", "Ga", "Ga", "Ga", "Ga", "Ga", "N", "N", "N", "N", "N", "N", "N", "Al", "Al", "Al", "Al", "Al", "Al", "Al", "N", "N", "N", "N", "N", "N", "N", "Ga", "Ga", "Ga", "Ga", "Ga", "Pt", "Pt", "Pt", "Pt", "Pt", "Pt", "Pt", "Pt", "Pt", "Ga", "Pt", "Pt", "Pt", "Pt", "Pt", "Pt", "Pt", "Pt", "Pt", "Pt", "Pt", "Pt", "Pt", "Pt", "Pt", "Pt", "Pt", "Pt", "Pt", "Pt", "Pt", "Pt", "Pt", "Pt", "Pt", "Pt", "Pt"], "cartesian_positions_angstrom": [[-0.512, 3.912, -15.266], [-1.051, 6.643, -15.272], [1.57, 5.741, -15.264], [0.011, 1.205, -15.275], [4.201, 4.818, -15.275], [-2.624, 2.1, -15.266], [-3.144, 4.804, -15.242], [2.122, 3.025, -15.24], [-5.251, 3.026, -15.244], [-1.573, 0.889, -13.179], [0.003, 5.44, -12.942], [-2.614, 6.223, -12.889], [0.598, 2.755, -12.9], [-4.266, 1.855, -12.889], [-2.035, 3.486, -12.874], [2.725, 4.649, -12.868], [-6.981, 2.711, -12.869], [-4.723, 4.54, -12.801], [-4.706, 2.744, -10.54], [1.592, 2.705, -10.542], [-3.166, 5.446, -10.526], [3.099, 5.428, -10.507], [-1.562, 2.771, -10.503], [-1.529, 8.141, -10.5], [0.004, 5.448, -10.472], [-1.57, 0.906, -10.012], [-3.144, 3.641, -9.886], [1.567, 6.37, -9.884], [3.14, 3.624, -9.882], [0.019, 3.631, -9.888], [-6.277, 3.63, -9.886], [-1.577, 6.342, -9.883], [-1.572, 0.907, -7.984], [1.572, 6.364, -7.929], [-3.148, 3.636, -7.931], [-6.283, 3.634, -7.932], [0.01, 3.629, -7.93], [3.144, 3.626, -7.929], [-1.576, 6.35, -7.927], [-1.571, 2.713, -7.289], [3.155, 5.453, -7.288], [-0.007, 0.005, -7.289], [0.002, 5.447, -7.266], [1.575, 2.722, -7.261], [-4.716, 2.726, -7.261], [-3.146, 5.447, -7.261], [-4.717, 2.724, -5.374], [-3.145, 5.448, -5.374], [-1.572, 2.719, -5.388], [0.001, 5.447, -5.376], [-0.003, 0.002, -5.388], [1.573, 2.723, -5.374], [3.15, 5.45, -5.388], [-6.292, 3.63, -4.804], [3.145, 3.635, -4.805], [-3.142, 3.63, -4.805], [-1.572, 6.359, -4.806], [-1.572, 0.908, -4.807], [-0.002, 3.63, -4.806], [1.576, 6.354, -4.806], [-6.291, 3.632, -2.846], [3.145, 3.632, -2.846], [-3.145, 3.632, -2.846], [-1.573, 6.356, -2.846], [-1.573, 0.908, -2.846], [0.0, 3.632, -2.846], [1.573, 6.356, -2.846], [-4.718, 2.724, -2.178], [-3.145, 5.448, -2.178], [-1.573, 2.724, -2.178], [0.0, 5.448, -2.178], [0.0, 0.0, -2.178], [1.573, 2.724, -2.178], [3.145, 5.448, -2.178], [-4.718, 2.724, -0.286], [-3.145, 5.448, -0.286], [-1.573, 2.724, -0.286], [0.0, 5.448, -0.286], [0.0, 0.0, -0.286], [1.573, 2.724, -0.286], [3.145, 5.448, -0.286], [-6.291, 3.632, 0.286], [3.145, 3.632, 0.286], [-3.145, 3.632, 0.286], [-1.573, 6.356, 0.286], [-1.573, 0.908, 0.286], [0.0, 3.632, 0.286], [1.573, 6.356, 0.286], [-6.291, 3.632, 2.252], [3.145, 3.632, 2.252], [-3.145, 3.632, 2.252], [-1.573, 6.356, 2.252], [-1.573, 0.908, 2.252], [0.0, 3.632, 2.252], [1.573, 6.356, 2.252], [-4.718, 2.724, 2.919], [-3.145, 5.448, 2.919], [-1.573, 2.724, 2.919], [0.0, 5.448, 2.919], [0.0, 0.0, 2.919], [1.573, 2.724, 2.919], [3.145, 5.448, 2.919], [-4.722, 2.724, 4.811], [-3.146, 5.447, 4.807], [-1.576, 2.726, 4.806], [-0.003, 5.448, 4.806], [0.0, 0.001, 4.812], [1.572, 2.72, 4.816], [3.142, 5.449, 4.809], [-6.291, 3.626, 5.396], [3.15, 3.633, 5.383], [-3.148, 3.632, 5.395], [-1.574, 6.353, 5.39], [-1.576, 0.913, 5.384], [-0.007, 3.635, 5.385], [1.565, 6.356, 5.394], [-0.006, 3.633, 7.338], [-1.581, 0.912, 7.337], [-1.581, 6.352, 7.346], [-3.152, 3.627, 7.355], [1.561, 6.366, 7.352], [3.15, 3.635, 7.34], [-6.291, 3.623, 7.369], [1.571, 2.735, 7.962], [6.266, 5.438, 8.0], [3.134, 5.457, 7.996], [-1.576, 2.725, 8.031], [-4.707, 2.72, 8.046], [-3.142, 5.441, 8.034], [-0.011, 5.443, 8.037], [1.602, 2.674, 9.848], [0.032, 0.043, 9.891], [3.119, 5.432, 9.872], [-1.571, 2.714, 9.914], [-0.01, 5.421, 9.919], [-3.156, 5.472, 9.925], [-4.785, 2.768, 9.965], [-6.324, 3.656, 10.397], [3.138, 3.632, 10.385], [-1.607, 0.899, 10.473], [1.543, 6.364, 10.5], [0.013, 3.585, 10.495], [-1.565, 6.378, 10.517], [-3.129, 3.648, 10.549], [0.443, 3.056, 12.325], [-1.818, 0.678, 12.368], [1.488, 6.142, 12.408], [-1.496, 6.599, 12.412], [-2.971, 3.753, 12.444], [2.85, 4.006, 12.464], [-1.353, 2.496, 14.004], [0.165, 7.04, 14.212], [1.293, 1.641, 14.244], [-2.031, 5.151, 14.273], [5.473, 5.159, 14.346], [2.885, 6.101, 14.429], [0.726, 4.343, 14.418], [-4.108, 3.339, 14.507], [3.355, 3.255, 14.754], [-0.878, 3.933, 16.638], [-0.361, 1.238, 16.653], [-1.388, 6.659, 16.689], [-5.658, 3.031, 16.683], [-2.941, 2.124, 16.721], [3.865, 4.849, 16.724], [1.735, 3.039, 16.745], [1.228, 5.787, 16.724], [-3.472, 4.83, 16.782], [-0.33, 5.434, 19.009], [-2.948, 6.344, 19.033], [-2.413, 3.612, 19.024], [2.288, 4.53, 19.017], [-5.061, 4.531, 19.03], [-4.532, 1.816, 19.023], [0.167, 2.707, 19.027], [-7.147, 2.716, 19.016], [-1.902, 0.902, 19.024], [-1.901, 5.118, 21.314], [3.344, 3.315, 21.323], [-4.001, 3.312, 21.312], [0.731, 4.21, 21.307], [1.243, 1.494, 21.316], [0.194, 6.933, 21.316], [-1.387, 2.398, 21.332], [5.433, 5.123, 21.316], [2.81, 6.023, 21.315]]}}, {"contact_face": "(100)", "contact_strains_percent": [-1.2, -2.2], "area_angstrom2": 60.0, "formula": "Al35Ga34N63Pt57", "electron_barrier_eV": 1.28, "hole_barrier_eV": 2.91, "interface_energy_J_per_m2": 0.7, "rough_electron_barrier_at_the_opposite_face_eV": 2.71, "k_mesh": [6, 2, 1], "largest_force_eV_per_angstrom": 0.092, "relaxation_settled": true, "thickest_mixed_layer_angstrom": 0.2, "contact_atoms": 57, "contact_atoms_over_3.6_angstrom_from_the_semiconductors": 40, "structure_from_the_learned_potential": {"lattice_angstrom": [[4.718, 2.724, 0.0], [-7.864, 8.172, 0.0], [3.077, -1.042, 39.32]], "species": ["Pt", "Pt", "Pt", "Pt", "Pt", "Pt", "Pt", "Pt", "Pt", "Pt", "Pt", "Pt", "Pt", "Pt", "Pt", "Pt", "Al", "Al", "Al", "Al", "Al", "Al", "Al", "N", "N", "N", "N", "N", "N", "N", "Ga", "Ga", "Ga", "Ga", "Ga", "Ga", "Ga", "N", "N", "N", "N", "N", "N", "N", "Al", "Al", "Al", "Al", "Al", "Al", "Al", "N", "N", "N", "N", "N", "N", "N", "Ga", "Ga", "Ga", "Ga", "Ga", "Ga", "Ga", "N", "N", "N", "N", "N", "N", "N", "Al", "Al", "Al", "Al", "Al", "Al", "Al", "N", "N", "N", "N", "N", "N", "N", "Ga", "Ga", "Ga", "Ga", "Ga", "Ga", "Ga", "N", "N", "N", "N", "N", "N", "N", "Al", "Al", "Al", "Al", "Al", "Al", "Al", "N", "N", "N", "N", "N", "N", "N", "Ga", "Ga", "Ga", "Ga", "Ga", "Ga", "Ga", "N", "N", "N", "N", "N", "N", "N", "Al", "Al", "Al", "Al", "Al", "Al", "Al", "N", "N", "N", "N", "N", "N", "N", "Ga", "Pt", "Ga", "Ga", "Ga", "Ga", "Ga", "Pt", "Pt", "Pt", "Pt", "Pt", "Pt", "Pt", "Pt", "Pt", "Pt", "Pt", "Pt", "Pt", "Pt", "Pt", "Pt", "Pt", "Pt", "Pt", "Pt", "Pt", "Pt", "Pt", "Pt", "Pt", "Pt", "Pt", "Pt", "Pt", "Pt", "Pt", "Pt", "Pt", "Pt", "Pt", "Pt", "Pt", "Pt", "Pt", "Pt"], "cartesian_positions_angstrom": [[-3.215, 10.402, -14.813], [-0.471, 5.643, -14.801], [-1.85, 8.021, -14.796], [-1.439, 1.885, -14.816], [0.909, 3.265, -14.814], [-5.59, 9.05, -14.804], [-2.83, 4.262, -14.794], [-4.223, 6.651, -14.787], [-3.777, 8.488, -12.797], [-2.407, 6.115, -12.793], [2.742, 2.706, -12.779], [-1.007, 3.751, -12.775], [1.367, 5.087, -12.738], [0.367, 1.371, -12.739], [-0.041, 7.463, -12.685], [-6.145, 7.14, -12.687], [-1.549, 8.182, -10.574], [-7.85, 8.172, -10.564], [0.009, 5.455, -10.562], [-1.584, 2.718, -10.525], [1.564, 2.713, -10.526], [-3.169, 5.434, -10.494], [-4.738, 8.155, -10.495], [-3.138, 9.079, -9.935], [-1.567, 6.357, -9.934], [0.004, 3.633, -9.92], [3.151, 3.63, -9.921], [-3.144, 3.63, -9.891], [-6.289, 9.078, -9.892], [-4.716, 6.355, -9.876], [-3.142, 9.079, -7.95], [-1.57, 6.357, -7.949], [0.0, 3.634, -7.943], [3.149, 3.629, -7.944], [-3.145, 3.628, -7.928], [1.571, 0.908, -7.929], [-4.719, 6.354, -7.92], [-3.146, 10.891, -7.278], [-1.569, 2.72, -7.278], [-0.003, 5.447, -7.278], [-4.715, 8.175, -7.275], [1.573, 2.727, -7.278], [-1.577, 8.169, -7.277], [-3.14, 5.447, -7.275], [-4.716, 8.173, -5.381], [-3.142, 5.447, -5.38], [-1.574, 8.17, -5.38], [-1.57, 2.722, -5.382], [-0.0, 5.448, -5.381], [0.0, -0.002, -5.382], [1.574, 2.725, -5.382], [-6.291, 9.08, -4.808], [-4.718, 6.355, -4.808], [-3.144, 9.079, -4.804], [-3.145, 3.63, -4.807], [-1.572, 6.355, -4.804], [3.146, 3.63, -4.806], [0.0, 3.631, -4.806], [-6.291, 9.08, -2.846], [-4.718, 6.356, -2.846], [-3.145, 9.08, -2.846], [-3.145, 3.632, -2.846], [-1.573, 6.356, -2.846], [3.145, 3.632, -2.846], [0.0, 3.632, -2.846], [-4.718, 8.172, -2.178], [-3.145, 5.448, -2.178], [-1.573, 8.172, -2.178], [-1.573, 2.724, -2.178], [0.0, 5.448, -2.178], [0.0, 0.0, -2.178], [1.573, 2.724, -2.178], [-4.718, 8.172, -0.286], [-3.145, 5.448, -0.286], [-1.573, 8.172, -0.286], [-1.573, 2.724, -0.286], [0.0, 5.448, -0.286], [0.0, 0.0, -0.286], [1.573, 2.724, -0.286], [-6.291, 9.08, 0.286], [-4.718, 6.356, 0.286], [-3.145, 9.08, 0.286], [-3.145, 3.632, 0.286], [-1.573, 6.356, 0.286], [3.145, 3.632, 0.286], [0.0, 3.632, 0.286], [-6.291, 9.08, 2.252], [-4.718, 6.356, 2.252], [-3.145, 9.08, 2.252], [-3.145, 3.632, 2.252], [-1.573, 6.356, 2.252], [3.145, 3.632, 2.252], [0.0, 3.632, 2.252], [-4.718, 8.172, 2.919], [-3.145, 5.448, 2.919], [-1.573, 8.172, 2.919], [-1.573, 2.724, 2.919], [0.0, 5.448, 2.919], [0.0, 0.0, 2.919], [1.573, 2.724, 2.919], [-4.715, 8.173, 4.804], [-3.145, 5.448, 4.806], [-1.574, 8.172, 4.804], [-1.574, 2.725, 4.808], [0.004, 5.452, 4.805], [0.001, -0.002, 4.805], [1.575, 2.723, 4.799], [-6.289, 9.078, 5.393], [-4.723, 6.359, 5.39], [-3.146, 9.08, 5.407], [-3.146, 3.636, 5.397], [-1.574, 6.359, 5.389], [3.146, 3.626, 5.389], [0.006, 3.631, 5.376], [0.01, 3.631, 7.32], [-4.721, 6.361, 7.334], [1.574, 0.911, 7.337], [3.147, 3.633, 7.337], [-1.576, 6.351, 7.339], [-3.142, 9.079, 7.36], [-3.156, 3.64, 7.36], [-1.558, 2.726, 7.982], [-0.017, 5.43, 8.011], [-3.158, 5.475, 8.023], [1.578, 2.718, 8.034], [-7.858, 8.178, 8.038], [-4.726, 8.173, 8.043], [-1.564, 8.171, 8.043], [-1.57, 2.755, 9.85], [-0.001, 0.043, 9.906], [-4.738, 8.164, 9.91], [-3.157, 5.455, 9.913], [1.582, 2.726, 9.911], [-1.541, 8.146, 9.912], [0.009, 5.428, 9.904], [-3.148, 3.644, 10.296], [-3.14, 9.084, 10.446], [3.144, 3.665, 10.474], [-1.584, 6.336, 10.513], [0.011, 3.59, 10.529], [-6.282, 9.082, 10.565], [-4.729, 6.375, 10.579], [-3.117, 9.096, 12.295], [1.291, 6.137, 12.357], [2.897, 4.187, 12.338], [-1.325, 6.068, 12.439], [0.177, 3.642, 12.518], [-6.269, 9.09, 12.526], [-4.689, 6.392, 12.545], [2.112, 2.77, 14.144], [-6.667, 7.166, 14.15], [-0.233, 1.432, 14.163], [-4.377, 8.521, 14.163], [-1.561, 3.837, 14.282], [-2.93, 6.17, 14.286], [-0.542, 7.488, 14.309], [0.801, 5.127, 14.645], [-3.857, 10.406, 16.25], [-6.217, 9.047, 16.285], [-2.466, 8.067, 16.314], [-4.827, 6.701, 16.341], [2.695, 4.6, 16.421], [-3.422, 4.327, 16.464], [0.297, 3.232, 16.447], [-1.096, 5.685, 16.473], [2.167, 2.724, 18.401], [0.8, 5.138, 18.477], [-0.593, 7.554, 18.442], [-6.696, 7.19, 18.352], [-0.204, 1.367, 18.384], [-1.562, 3.776, 18.478], [-2.945, 6.182, 18.419], [-4.324, 8.547, 18.35], [2.666, 4.614, 20.469], [-3.432, 4.293, 20.482], [-4.808, 6.682, 20.433], [-6.19, 9.042, 20.412], [0.305, 3.253, 20.468], [-1.076, 5.658, 20.484], [-2.453, 8.046, 20.435], [-3.832, 10.404, 20.417], [-1.579, 3.766, 22.511], [-2.954, 6.154, 22.498], [-4.321, 8.531, 22.469], [2.164, 2.732, 22.473], [0.778, 5.122, 22.501], [-0.602, 7.522, 22.484], [-6.691, 7.185, 22.462], [-0.201, 1.384, 22.481]]}, "structure_relaxed_in_r2scan": {"lattice_angstrom": [[4.718, 2.724, 0.0], [-7.864, 8.172, 0.0], [3.195, -0.963, 39.317]], "species": ["Pt", "Pt", "Pt", "Pt", "Pt", "Pt", "Pt", "Pt", "Pt", "Pt", "Pt", "Pt", "Pt", "Pt", "Pt", "Pt", "Al", "Al", "Al", "Al", "Al", "Al", "Al", "N", "N", "N", "N", "N", "N", "N", "Ga", "Ga", "Ga", "Ga", "Ga", "Ga", "Ga", "N", "N", "N", "N", "N", "N", "N", "Al", "Al", "Al", "Al", "Al", "Al", "Al", "N", "N", "N", "N", "N", "N", "N", "Ga", "Ga", "Ga", "Ga", "Ga", "Ga", "Ga", "N", "N", "N", "N", "N", "N", "N", "Al", "Al", "Al", "Al", "Al", "Al", "Al", "N", "N", "N", "N", "N", "N", "N", "Ga", "Ga", "Ga", "Ga", "Ga", "Ga", "Ga", "N", "N", "N", "N", "N", "N", "N", "Al", "Al", "Al", "Al", "Al", "Al", "Al", "N", "N", "N", "N", "N", "N", "N", "Ga", "Ga", "Ga", "Ga", "Ga", "Ga", "Ga", "N", "N", "N", "N", "N", "N", "N", "Al", "Al", "Al", "Al", "Al", "Al", "Al", "N", "N", "N", "N", "N", "N", "N", "Ga", "Pt", "Ga", "Ga", "Ga", "Ga", "Ga", "Pt", "Pt", "Pt", "Pt", "Pt", "Pt", "Pt", "Pt", "Pt", "Pt", "Pt", "Pt", "Pt", "Pt", "Pt", "Pt", "Pt", "Pt", "Pt", "Pt", "Pt", "Pt", "Pt", "Pt", "Pt", "Pt", "Pt", "Pt", "Pt", "Pt", "Pt", "Pt", "Pt", "Pt", "Pt", "Pt", "Pt", "Pt", "Pt", "Pt"], "cartesian_positions_angstrom": [[-3.318, 10.344, -14.856], [-0.575, 5.568, -14.84], [-1.942, 7.959, -14.834], [-1.564, 1.823, -14.857], [0.797, 3.18, -14.858], [-5.688, 8.974, -14.848], [-2.95, 4.204, -14.832], [-4.322, 6.587, -14.824], [-3.847, 8.448, -12.852], [-2.481, 6.054, -12.844], [2.632, 2.656, -12.836], [-1.11, 3.665, -12.833], [1.247, 5.028, -12.79], [0.273, 1.292, -12.8], [-0.125, 7.417, -12.733], [-6.211, 7.087, -12.74], [-1.515, 8.204, -10.564], [-7.816, 8.2, -10.55], [0.046, 5.478, -10.546], [-1.551, 2.748, -10.514], [1.604, 2.735, -10.515], [-3.136, 5.461, -10.488], [-4.701, 8.176, -10.494], [-3.11, 9.103, -9.92], [-1.537, 6.376, -9.916], [0.039, 3.651, -9.908], [3.181, 3.658, -9.909], [-3.111, 3.658, -9.881], [-6.251, 9.099, -9.886], [-4.682, 6.379, -9.869], [-3.122, 9.093, -7.952], [-1.551, 6.371, -7.949], [0.021, 3.647, -7.945], [3.169, 3.644, -7.946], [-3.125, 3.644, -7.931], [1.593, 0.921, -7.934], [-4.699, 6.368, -7.924], [-3.126, 10.906, -7.274], [-1.55, 2.734, -7.273], [0.017, 5.46, -7.272], [-4.695, 8.188, -7.27], [1.593, 2.739, -7.274], [-1.557, 8.182, -7.272], [-3.121, 5.462, -7.268], [-4.706, 8.181, -5.382], [-3.132, 5.455, -5.381], [-1.563, 8.178, -5.383], [-1.56, 2.73, -5.384], [0.01, 5.455, -5.383], [0.011, 0.006, -5.384], [1.584, 2.732, -5.384], [-6.281, 9.087, -4.803], [-4.708, 6.362, -4.803], [-3.135, 9.087, -4.8], [-3.135, 3.637, -4.803], [-1.562, 6.363, -4.8], [3.156, 3.638, -4.802], [0.01, 3.638, -4.802], [-6.291, 9.08, -2.846], [-4.718, 6.356, -2.846], [-3.145, 9.08, -2.846], [-3.145, 3.632, -2.846], [-1.573, 6.356, -2.846], [3.145, 3.632, -2.846], [0.0, 3.632, -2.846], [-4.718, 8.172, -2.178], [-3.145, 5.448, -2.178], [-1.573, 8.172, -2.178], [-1.573, 2.724, -2.178], [0.0, 5.448, -2.178], [0.0, 0.0, -2.178], [1.573, 2.724, -2.178], [-4.718, 8.172, -0.286], [-3.145, 5.448, -0.286], [-1.573, 8.172, -0.286], [-1.573, 2.724, -0.286], [0.0, 5.448, -0.286], [0.0, 0.0, -0.286], [1.573, 2.724, -0.286], [-6.291, 9.08, 0.286], [-4.718, 6.356, 0.286], [-3.145, 9.08, 0.286], [-3.145, 3.632, 0.286], [-1.573, 6.356, 0.286], [3.145, 3.632, 0.286], [0.0, 3.632, 0.286], [-6.291, 9.08, 2.252], [-4.718, 6.356, 2.252], [-3.145, 9.08, 2.252], [-3.145, 3.632, 2.252], [-1.573, 6.356, 2.252], [3.145, 3.632, 2.252], [0.0, 3.632, 2.252], [-4.718, 8.172, 2.919], [-3.145, 5.448, 2.919], [-1.573, 8.172, 2.919], [-1.573, 2.724, 2.919], [0.0, 5.448, 2.919], [0.0, 0.0, 2.919], [1.573, 2.724, 2.919], [-4.717, 8.175, 4.805], [-3.146, 5.449, 4.807], [-1.575, 8.174, 4.805], [-1.575, 2.728, 4.809], [0.002, 5.453, 4.806], [-0.0, 0.0, 4.806], [1.575, 2.726, 4.8], [-6.29, 9.081, 5.394], [-4.723, 6.362, 5.388], [-3.146, 9.082, 5.407], [-3.147, 3.638, 5.398], [-1.574, 6.361, 5.388], [3.146, 3.629, 5.39], [0.007, 3.632, 5.378], [0.009, 3.633, 7.324], [-4.721, 6.365, 7.334], [1.574, 0.917, 7.341], [3.147, 3.636, 7.342], [-1.576, 6.354, 7.341], [-3.141, 9.083, 7.364], [-3.156, 3.643, 7.365], [-1.558, 2.729, 7.978], [-0.017, 5.433, 8.005], [-3.159, 5.479, 8.013], [1.579, 2.722, 8.032], [-7.857, 8.183, 8.032], [-4.726, 8.177, 8.035], [-1.562, 8.175, 8.034], [-1.572, 2.764, 9.857], [-0.001, 0.054, 9.91], [-4.742, 8.164, 9.912], [-3.156, 5.458, 9.912], [1.58, 2.734, 9.921], [-1.539, 8.149, 9.912], [0.015, 5.435, 9.906], [-3.15, 3.653, 10.28], [-3.141, 9.091, 10.429], [3.147, 3.672, 10.47], [-1.584, 6.345, 10.495], [0.012, 3.6, 10.522], [-6.28, 9.086, 10.562], [-4.727, 6.376, 10.572], [-3.134, 9.094, 12.283], [1.309, 6.152, 12.38], [2.906, 4.2, 12.342], [-1.305, 6.063, 12.425], [0.183, 3.697, 12.532], [-6.274, 9.083, 12.533], [-4.683, 6.369, 12.55], [2.096, 2.759, 14.124], [-6.672, 7.143, 14.135], [-0.23, 1.392, 14.167], [-4.382, 8.49, 14.149], [-1.532, 3.798, 14.321], [-2.923, 6.126, 14.252], [-0.56, 7.476, 14.308], [0.807, 5.122, 14.672], [-3.862, 10.39, 16.24], [-6.22, 9.036, 16.275], [-2.475, 8.052, 16.3], [-4.83, 6.687, 16.329], [2.71, 4.589, 16.444], [-3.418, 4.333, 16.48], [0.308, 3.217, 16.473], [-1.102, 5.68, 16.486], [2.178, 2.721, 18.411], [0.798, 5.138, 18.479], [-0.601, 7.555, 18.437], [-6.701, 7.183, 18.346], [-0.19, 1.358, 18.407], [-1.564, 3.775, 18.488], [-2.956, 6.19, 18.428], [-4.335, 8.548, 18.344], [2.66, 4.616, 20.463], [-3.442, 4.296, 20.472], [-4.819, 6.683, 20.414], [-6.199, 9.04, 20.404], [0.302, 3.255, 20.456], [-1.083, 5.659, 20.467], [-2.465, 8.042, 20.421], [-3.837, 10.398, 20.412], [-1.584, 3.772, 22.471], [-2.957, 6.156, 22.458], [-4.333, 8.53, 22.429], [2.155, 2.735, 22.446], [0.775, 5.129, 22.475], [-0.604, 7.526, 22.454], [-6.699, 7.184, 22.428], [-0.209, 1.388, 22.447]]}}], "notes_on_the_results": {"notes": ["in 3 of its 4 cells the two crystals have mixed, so the interface isn't abrupt: the barrier there is that of the mixed layer found, and not of the contact's own crystal and face, and the interface energy includes the heat of that reaction, as far as this thin cell and short search let it go", "the search could add or remove atoms at the chemical potentials given, as if from a reservoir, and the interface energy includes what that gained; had the two crystals been their only source, with pure elements left over or the alloy's proportions shifted, the same cells would give 1.05 J/m², or less if those elements reacted in turn"]}, "run_times": ["structure search with the learned potential PET-MAD, 8 runs (81 to 189 atoms): 420 to 944 s each on 16 vCPUs (AMD EPYC, Intel Xeon).", "r²SCAN relaxation in our DFT code, 4 runs (81 to 189 atoms): 88 to 575 s each on 16 vCPUs (AMD EPYC).", "r²SCAN single point in our DFT code (81 atoms): 277 s on 16 vCPUs (AMD EPYC).", "r²SCAN single point in our DFT code, 3 runs (186 to 189 atoms): 257 to 361 s each on 16 vCPUs (AMD EPYC, Intel Xeon)."]}